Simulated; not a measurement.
{"step": "CHOH* → CH* + OH*", "face": "Mo(111)", "about": "Part of a network of reactions for the thermal atomic layer deposition of Mo on itself. The slab was cut from the crystal at rev-vdW-DF2's lattice (a = 3.149 Å), and is 9.7 Å thick, with its lowest 50% of atoms held. In rev-vdW-DF2 its surface energy is 8% above that of the lowest face that was tried, (110). In rev-vdW-DF2's tests of this slab with Cl, CO and an adatom, a finer k-mesh than the energies' moved an energy of adsorption by up to 0.03 eV (1.5%), a wider cell (where the site was the same) by 0.010 eV (0.6%), and more held layers by 0.06 eV (3.7%), where the percentages are of those energies' mean size.", "method": "Plane-wave PAW DFT in our DFT code. rev-vdW-DF2 made the structures and vibrations, from starts that learned potentials proposed, and r²SCAN+rVV10, optB88-vdW and RPBE are single points on those structures. optB88-vdW is close kin to rev-vdW-DF2, so their agreement shows little, and RPBE has no dispersion, so it binds large fragments too weakly. A star marks what is adsorbed. Each fragment is alone in its cell on a clean face, where a film that grows is crowded and rough. Energies are electronic, with no zero-point energy unless they say so. The slab is Mo84, with its lowest 42 atoms held, in a cell of 1.20 nm² by 25 Å, with a dipole correction. Its k-mesh is 2×2 shifted for structures and 3×3 shifted for energies, which are extrapolated from a Gaussian smearing of 0.2 eV. Each energy had a search for lower electronic states. rev-vdW-DF2's also tested for a magnet, and the other methods have spin only where it found one. Wavenumbers are with the slab held still, so by the reduced mass the stretch of a bond to one of its atoms is too low, by up to about half where that atom is much the lighter. Reactants and products are each at their lowest found, and apart, from runs that aren't among those timed here. Atoms count as bonded within 1.22 times the sum of their covalent radii plus 0.1 Å, and hollows of different stacking aren't told apart.", "search": "The learned potential PET-MAD began 18 scans and 40 guesses with the bonds half made, and refined the lowest, which it also tried at 24 other places. Another learned potential climbed from 32 copies of the lowest tops. DFT tried 4 of the lowest paths, and a lower one may exist. Moves between sites and conformers are taken to be faster than the step. One calculator jumped between all these structures, which is the likely cause of any warning on its trajectory's energy.", "known_errors": ["Against 15 barriers of small molecules on Ru, Rh, Ir and NiAl, derived from measurements (three are those of functionals that match molecular beams, one of them RPBE), the mean absolute error was 0.41 eV (46% of the mean size) in rev-vdW-DF2, 0.50 (55%) in r²SCAN+rVV10, 0.35 (39%) in optB88-vdW and 0.16 (18%) in RPBE. On average rev-vdW-DF2 put the 7 from the gas 0.56 eV (77%) too low, the 5 splittings on the surface 0.29 eV (31%) too low and the 3 recombinations 0.28 eV (22%) too high. In rev-vdW-DF2, 29 differences between them of over 0.2 eV (0.87 on average) were 58% off, and 86% had the right sign. So rev-vdW-DF2 missed our pass mark (0.2 eV and 25%, with differences under 50% off and 85% right in sign). RPBE met it. Trends between faces are barely tested. No measured case had a halogen, a precursor or a large ligand, or was on Mo or a silicide.", "A random 162 steps were searched again on PET-MAD alone, about three times as hard and from another seed. In rev-vdW-DF2 its top was over 0.1 eV lower (about 14% of a typical barrier) in 24, and that much higher in 11. Only 10 of the lower ones were converged saddles that lead to the products, and those were at most 0.5 eV lower.", "As a test of the program alone, VASP made r²SCAN+rVV10 single points on the same structures for 1099 steps of smaller fragments without spin. Its barriers differed from our DFT code's by a mean 0.004 eV (0.6% of their mean size), and by at most 0.03."], "outcome": "The top is a saddle that was converged on DFT's forces, with a negative curvature along its mode. DFT relaxations from its two sides gave the structures before and after it. Those could stop at 0.05 eV/Å, so either may be a shelf and no true minimum.", "top_above_the_reactants_eV": {"rev-vdW-DF2": 0.25, "r²SCAN+rVV10": 0.24, "optB88-vdW": 0.2, "RPBE": 0.25, "range": "0.05 eV, 21% of their mean size (0.05 eV without RPBE)"}, "reaction_energy_eV": {"rev-vdW-DF2": -1.75, "r²SCAN+rVV10": -1.91, "optB88-vdW": -1.74, "RPBE": -1.63, "range": "0.28 eV, 16% of their mean size (0.17 eV without RPBE)", "signs": "agree"}, "rates": {"about": "By transition-state theory, at kT/h over the highest in free energy of the top and the two sides, with no tunnelling, diffusion or count of equivalent paths. Where two fragments meet, a constant is per site, and is to be multiplied by both coverages. The adsorbate's atoms vibrate harmonically on a rigid slab, with imaginary modes and those under 50 cm⁻¹ raised to that, which understates the entropy of what is loosely bound.", "°C": [200, 300, 400], "forward": {"rev-vdW-DF2_zero_point_change_to_the_top_eV": -0.06, "rev-vdW-DF2_prefactor_over_the_top_at_300_°C_per_s": "1.6e+13", "log10_rate_constant_per_s": {"rev-vdW-DF2": [11.0, 11.5, 11.8], "r²SCAN+rVV10": [11.1, 11.5, 11.9], "optB88-vdW": [11.6, 11.9, 12.2], "RPBE": [11.1, 11.5, 11.8], "range": [0.6, 0.4, 0.4], "range_without_RPBE": [0.6, 0.4, 0.4]}}, "backward": {"rev-vdW-DF2_zero_point_change_to_the_top_eV": 0.0, "rev-vdW-DF2_prefactor_over_the_top_at_300_°C_per_s": "9.3e+12", "log10_rate_constant_per_s": {"rev-vdW-DF2": [-8.4, -4.6, -2.0], "r²SCAN+rVV10": [-10.0, -6.0, -3.2], "optB88-vdW": [-7.8, -4.2, -1.6], "RPBE": [-7.1, -3.6, -1.1], "range": [2.9, 2.4, 2.1], "range_without_RPBE": [2.2, 1.8, 1.6]}}}, "in_rev-vdW-DF2": {"apart": {"CHOH*": "C to 3 Mo; O to 1 Mo", "CH*": "C to 4 Mo", "OH*": "O to 2 Mo"}, "along_the_path": {"before": {"eV_against_the_top_on_the_structures_mesh": -0.24, "parting_C1–O3_Å": 1.49, "bonded": "C to 3 Mo; O to 1 Mo"}, "top": {"eV_against_the_top_on_the_structures_mesh": 0.0, "parting_C1–O3_Å": 1.86, "bonded": "C to 2 Mo; O to 1 Mo"}, "after": {"eV_against_the_top_on_the_structures_mesh": -1.87, "parting_C1–O3_Å": 4.36, "bonded": "C to 4 Mo; O to 1 Mo"}}, "at_the_top": {"bonds_to_the_slab_Å": {"C1–Mo(s)": [2.06, 2.25], "O3–Mo(s)": [2.15]}, "own_bonds_Å": {"C1–H2": 1.1, "O3–H4": 0.98}, "bader_charge_e": -1.01, "bader_charges_e": {"C1": -0.59, "H2": 0.06, "O3": -1.01, "H4": 0.54}, "work_function_eV": {"clean": 4.27, "with_it": 4.21}, "d_band_centre_of_the_bonded_atoms_when_clean_eV": -0.13, "largest_move_of_a_slab_atom_Å": 0.14, "wavenumbers_cm-1": "387i 103 162 294 345 522 548 563 851 916 2990 3562", "structure_Å": "C1 0.00 0.00 1.15; H2 0.53 0.28 2.08; O3 -1.73 0.32 1.73; H4 -1.98 -0.57 2.05; Mo(s) -0.59 0.38 -0.78; Mo(s) 0.24 -1.96 0.09; Mo(s) -3.06 0.80 0.10"}}, "run_times": ["a search for a fragment's poses with the learned potential PET-MAD (88 atoms): 440 s on 16 vCPUs (Intel Xeon).", "a search for a step's saddles with the learned potential PET-MAD (88 atoms): 1,354 s on 16 vCPUs (AMD EPYC).", "rev-vdW-DF2 search for a saddle and its ends in our DFT code, with the learned potential PET-MAD choosing the steps, 2 runs (88 atoms): 1,056 to 1,178 s each on 16 vCPUs (AMD EPYC).", "rev-vdW-DF2 relaxation of a slab in our DFT code (84 atoms): 71 s on 16 vCPUs (Intel Xeon).", "rev-vdW-DF2 single point on a slab in our DFT code, with a search for lower electronic states, 3 runs (84 to 88 atoms): 55 to 929 s each on 16 vCPUs (AMD EPYC, Intel Xeon).", "r²SCAN+rVV10 single point on a slab in our DFT code, with a search for lower electronic states, 2 runs (84 to 88 atoms): 183 to 234 s each on 16 vCPUs (AMD EPYC).", "optB88-vdW single point on a slab in our DFT code, with a search for lower electronic states, 2 runs (84 to 88 atoms): 81 to 193 s each on 16 vCPUs (Intel Xeon).", "RPBE single point on a slab in our DFT code, with a search for lower electronic states, 2 runs (84 to 88 atoms): 128 to 168 s each on 16 vCPUs (Intel Xeon).", "searches for saddles and their ends with a learned potential, and not DFT (88 atoms): 11 s on one shared H100.", "rev-vdW-DF2 force constants of an adsorbate by finite differences in our DFT code (88 atoms): 590 s on 16 vCPUs (AMD EPYC)."]}